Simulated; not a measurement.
{"formula": "EuThTe6", "space_group": "Amm2", "property": "band gap", "method": {"name": "HSE06, without phonons or spin–orbit coupling", "program": "dft", "known_error": "In our tests HSE06 left no gap in two magnets that are measured to have one of about 1 eV or more."}, "notes": ["The calculation keeps the crystal's symmetry, so it could miss a gap that needs orbitals or charges to order, or atoms to pair.", "The remaining notes are on the crystal's structure and ground state.", "r²SCAN puts Eu's filled 4f levels too high, which narrows the gap of a compound of divalent Eu or closes it, and its volume can be 5% too small."], "caution": "The crystal's structure or ground state is in some doubt; see the notes after the results.", "structure": {"cell": {"a": 4.406, "b": 4.408, "c": 25.955}, "sites": [["Eu", "2a", 0, 0, 0], ["Th", "2b", 0.5, 0, 0.3369], ["Te", "2a", 0, 0, 0.2417], ["Te", "2a", 0, 0, 0.5992], ["Te", "2a", 0, 0, 0.8718], ["Te", "2b", 0.5, 0, 0.0998], ["Te", "2b", 0.5, 0, 0.4608], ["Te", "2b", 0.5, 0, 0.7417]], "relaxed_in": "r²SCAN+rVV10", "starting_structure": "a guess, made by putting other elements into another crystal's structure, and relaxing or resizing it with learned potentials"}, "values": {"band_gap_eV": 0.0}, "ground_state": {"method": "r²SCAN+rVV10", "program": "dft", "energy_above_hull_meV_per_atom": 0, "band_gap_eV": 0.0, "band_gap_with_spin_orbit_eV": 0.0, "magnetic_order": "ferromagnetic", "kind_of_order_is_decided_in_this_method": false}, "notes_on_the_results": {"notes": ["Neither spin has a gap at the Fermi level in HSE06.", "The remaining notes are on the crystal's structure and ground state.", "The magnetic order is undecided, since the lowest states are too close to rank with confidence.", "r²SCAN+rVV10 can choose the wrong magnetic order in a metal."]}, "run_times": {"this_property": ["HSE06 single point with band energies, 2 runs (8 atoms, 72 k-points, bands at 11 k-points, spin-polarised): 3.2 to 4.0 min each on 16 vCPUs (Intel Xeon).", "PBEsol+U single point, 2 runs (8 atoms, 20 k-points, spin-polarised): 18 to 20 s each on 4 vCPUs (Intel Xeon).", "PBEsol+U search for the lowest filling of the orbitals (8 atoms, 20 k-points, spin-polarised, light settings): 40 s on 4 vCPUs (Intel Xeon).", "Together these used 2.0 vCPU-hours."]}}